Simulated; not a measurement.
{"formula": "K2C2O4·H2O", "space_group": "C2/c", "property": "relaxed structure and formation energy", "method": {"name": "r²SCAN", "program": "dft", "known_error": "On oxides and halides in our tests, it missed measured formation enthalpies by 0.07 eV per atom and volumes by 1% on average. Its competing phases and elements may have used one too. Put on one zero, their energies agreed within 0.13 meV per atom in nine of ten, but about one magnetic run in fifty ended in another state."}, "notes": ["A learned potential took the relaxation's first steps, and DFT finished it. No distortion of lower symmetry was looked for, except any that an order of spins or orbitals brings, so the crystal may be unstable against one.", "The hull is built from a list of measured and predicted phases of these elements, in the same method. Most of those were relaxed by a learned potential and then loosely by DFT, which in a few left the potential's cell as it was.", "A label such as O1 counts that element's sites, in the structure's order.", "The formation energy is relative to bcc K, H₂ molecules, graphite and O₂ molecules.", "Our list of phases has no other structure of this formula, so none was compared.", "The gap in r²SCAN is typically 20 to 30% too narrow, by our tests."], "structure": {"cell": {"a": 8.907, "b": 6.318, "c": 10.511, "beta": 109.75}, "sites": [["K", "8f", 0.1365, 0.1603, 0.1346], ["H", "8f", 0.0354, 0.4168, 0.691], ["C", "8f", 0.2302, 0.3244, 0.5523], ["O", "4e", 0, 0.4891, 0.25], ["O", "8f", 0.1167, 0.2665, 0.5904], ["O", "8f", 0.1857, 0.0139, 0.4084]], "relaxed_in": "r²SCAN", "before_relaxation": {"source": "a calculated one from the Materials Project", "space_group": "C2/c", "cell": {"a": 9.339, "b": 6.308, "c": 10.799, "beta": 110.03}, "sites": [["K", "8f", 0.1313, 0.1684, 0.1313], ["H", "8f", 0.0365, 0.4025, 0.6933], ["C", "8f", 0.2342, 0.3242, 0.5525], ["O", "4e", 0, 0.5029, 0.25], ["O", "8f", 0.1252, 0.2686, 0.5913], ["O", "8f", 0.1811, 0.015, 0.4085]]}}, "values": {"formation_energy_eV_per_atom": -1.513, "energy_above_hull_meV_per_atom": 46, "cohesive_energy_eV_per_atom": 4.77, "band_gap_eV": 3.97, "gap_is_direct": false, "least_direct_gap_eV": 4.0, "density_g_per_cm3": 2.2, "volume_Å3_per_atom": 12.65, "magnetic_order": "none", "dimensions_of_bonding": 3, "is_polar": false, "nearest_neighbours_Å": {"H–O": 0.98, "C–O": 1.25, "K–O": 2.73}, "neighbours": {"K": "9 O at 2.73 to 3.24 Å [1 more O at 3.65 Å]", "H": "1 O at 0.98 Å, facing 1 O at 1.75 Å (O–H···O 174°)", "C": "2 O at 1.25 and 1.26 Å (126° apart) and 1 C at 1.57 Å", "O1": "2 H at 0.98 Å (106° apart) and 4 K (2 at 2.87 and 2 at 3.24 Å, the nearest two 87° apart)", "O2": "1 C at 1.26 Å and 3 K (1 at 2.73, 1 at 2.74 and 1 at 3.02 Å)", "O3": "1 C at 1.25 Å and 4 K at 2.79 to 2.91 Å"}, "shortest_distances_of_other_pairs_Å": {"K–C": 3.1, "K–K": 3.66}, "lowest_mixture_of_other_formulas": [{"formula": "KHCO3", "space_group": "P-1", "share_of_atoms": 0.545, "formation_energy_eV_per_atom": -1.629, "structure_is_from": "the Materials Project"}, {"formula": "K4(CO3)2·3H2O", "space_group": "C2/c", "share_of_atoms": 0.318, "formation_energy_eV_per_atom": -1.558, "structure_is_from": "the Materials Project"}, {"formula": "K2CO3", "space_group": "P2_1/c", "share_of_atoms": 0.091, "formation_energy_eV_per_atom": -1.914, "structure_is_from": "the Materials Project"}, {"formula": "C", "share_of_atoms": 0.045}], "energy_above_that_mixture_meV_per_atom": 46}, "measured": ["The measured enthalpy of formation is −1.551 eV per atom, at 298 K, by solution calorimetry, taken here to be of the form with space group C2/c (Brown and Taylor, Bureau of Mines Report of Investigations 7450, 1970).", "A measured enthalpy of formation is usually for about 298 K, and from the elements in their standard states. It includes zero-point motion and the heat that the compound and its elements take up from 0 K, which a calculated formation energy leaves out.", "Measured: formation enthalpy -1646 kJ/mol for K2C2H2O5 (powder, 298.15 K, solution calorimetry)."], "notes_on_the_results": {"notes": ["The relaxed crystal is itself among the listed phases, one from the Materials Project, and the Materials Project or the COD lists a sample in its space group.", "No moments survive from a start with parallel spins.", "The band gap is indirect, from Γ to the zone-boundary point k = (0.5, 0.5, −0.5). The least direct gap lies at Γ. Here k is in the reciprocal axes of the conventional cell."]}, "run_times": {"relaxation_and_ground_state": ["The learned potential PET-MAD, first guess at the structure, which DFT may not use (22 atoms): 13 s on 4 vCPUs (Intel Xeon).", "r²SCAN single point (22 atoms, 36 k-points, spin-polarised): 18 s on 4 vCPUs (AMD EPYC).", "r²SCAN single point (22 atoms, 147 k-points): 11 s on 16 vCPUs (AMD EPYC).", "r²SCAN relaxation (22 atoms, 36 k-points, 5 steps): 7 s on 16 vCPUs (AMD EPYC).", "r²SCAN single point with band energies (22 atoms, 36 k-points, bands at 78 k-points): 9 s on 16 vCPUs (AMD EPYC).", "r²SCAN single point with band energies (22 atoms, 36 k-points, bands at 21 k-points): 14 s on 4 vCPUs (AMD EPYC).", "Together these used 10 vCPU-minutes."]}}